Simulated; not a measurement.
{"formula": "Ba3Zn", "space_group": "Pnma", "property": "magnetic ground state among collinear orders", "method": {"name": "r²SCAN", "program": "dft", "known_error": "On metals with no moment on V to Ni or in an f shell in our tests, it told rightly whether a magnet has a net moment or is an antiferromagnet in 4 of 7, gave moments to 7 of 18 that have no magnetic order, and made weak magnets' moments several times too large. Its competing phases and elements may have used any of our builds. Put on one zero, their energies agreed within 0.13 meV per atom in nine of ten, but about one magnetic run in fifty ended in another state."}, "notes": ["The moments are spins alone, and a site's is that within a sphere whose radius is about 0.4 of its atom's shortest bond.", "r²SCAN can give a metal moments that are too large, or that the real one lacks, and can choose the wrong order."], "caution": "Some of these results are doubtful; see the notes after them.", "values": {"magnetic_order": "ferromagnetic", "kind_of_order_is_decided_in_this_method": false, "net_moment_μB_per_formula_unit": 0.26, "magnetisation_T": 0.015, "site_moments_μB": {"Zn": 0.13}, "spin_polarisation_at_fermi_level_percent": -12, "list_of_orders": [{"order": "parallel spins", "energy_meV_per_magnetic_atom": 0}, {"order": "no moments", "energy_meV_per_magnetic_atom": 118}]}, "structure": {"cell": {"a": 8.582, "b": 11.952, "c": 7.9}, "sites": [["Ba", "4c", 0.029, 0.25, 0.1504], ["Ba", "8d", 0.1692, 0.0703, 0.6775], ["Zn", "4c", 0.3802, 0.25, 0.9437]], "relaxed_in": "r²SCAN", "starting_structure": "a calculated one from the Alexandria database"}, "ground_state": {"method": "r²SCAN", "program": "dft", "energy_above_hull_meV_per_atom": 31}, "notes_on_the_results": {"notes": ["A rougher run with slight opposed spins ended close enough in energy to parallel spins that those may not be the lowest, so the kind of order isn't decided.", "By their coarse meshes of k-points, the list's energies can be several meV off.", "The polarisation is averaged over about 0.1 eV, and is negative since it favours the minority spin.", "Another structure of this formula, one from Alexandria in space group P4/mmm, lies 16 meV per atom below the crystal.", "This is the lowest state found from seven collinear starts. The list's distances and energies, per Zn, are from rougher runs with fewer k-points, on the structure relaxed from parallel spins. With the two compared states relaxed and with the full k-points, the best other state lies 108 meV per Zn higher. One rougher run, whose opposed spins are slight within the atomic spheres, ended 50 meV per Zn above parallel spins, and isn't counted among the other states. So parallel spins may lead by less or not at all."]}}